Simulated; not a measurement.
{"formula": "Na3Sr7Pt2", "space_group": "Cmmm", "property": "optical response and colour of a metal", "method": {"name": "r²SCAN", "program": "dft", "known_error": "In our tests on 21 metals, its reflectance near 633 nm missed the measured one by 4 percentage points in the median, but by 19 to 28 in copper, TiN and AuAl₂, and in an earlier test by 38 in VN."}, "notes": ["The spectrum is that of independent particles, without local fields or spin–orbit coupling. The free electrons' damping isn't calculated, but taken as 0.1 eV. The transitions between bands are smeared by 0.1 eV, and their lifetimes, which would smooth peaks and dips, are left out.", "A reflectance is a flat surface's at normal incidence, and the colour is that of its mirror reflection in daylight. They and ε are means over polarisations. The film is free-standing and has that mean ε, and the sunlight is AM1.5G. The sphere is far smaller than the wavelength, and a value for a range is a mean over photon energy.", "The lowest plasmon is taken as the first energy at which ε₁ rises through zero with an ε₂ under 2, or under 5 if that zero is sharp. The strongest peak of energy loss can lie far higher."], "structure": {"cell": {"a": 5.979, "b": 29.781, "c": 5.981}, "sites": [["Na", "2a", 0, 0, 0], ["Na", "4i", 0, 0.2041, 0], ["Sr", "2c", 0.5, 0, 0.5], ["Sr", "4i", 0, 0.3993, 0], ["Sr", "4j", 0, 0.102, 0.5], ["Sr", "4j", 0, 0.3004, 0.5], ["Pt", "4j", 0, 0.3991, 0.5]], "relaxed_in": "r²SCAN", "starting_structure": "a calculated one from the Alexandria database"}, "values": {"unscreened_plasma_energy_of_free_electrons_eV": 2.81, "least_unscreened_plasma_energy_over_polarisations_eV": 2.43, "polarisation_of_plasmon_and_onset": "along c", "lowest_plasmon_eV": 5.39, "interband_onset_eV": null, "reflectance_percent": {"450 nm": 48, "550 nm": 65, "633 nm": 70, "650 nm": 70}, "permittivity_at_633_nm": {"ε1": -7.7, "ε2": 5.2}, "interband_ε2": {"0.5 eV": 50, "0.75 eV": 33, "1 eV": 27, "1.25 eV": 18, "1.5 eV": 11, "2 eV": 4.7, "3 eV": 2.3, "5 eV": 1.4}, "plasmonic_quality_−ε1/ε2_at_633_nm": 1.5, "colour_CIELAB": {"L*": 85, "a*": -1, "b*": 15, "C*": 15}, "sunlight_absorbed_by_an_opaque_piece_percent": 35, "daylight_through_a_10_nm_film_percent": 64, "width_of_hyperbolic_range_eV": 0.0, "absorption_of_a_small_sphere_in_water_um2_per_um3": {"400 to 700 nm": 67, "700 to 1350 nm": 7.7}, "mean_interband_ε2_from_800_to_2500_nm": 26}, "ground_state": {"method": "r²SCAN", "program": "dft", "energy_above_hull_meV_per_atom": 10, "magnetic_order": "none"}, "notes_on_the_results": {"notes": ["The free electrons' plasma energy is 2.81 eV (2.9 along a, 2.4 along b and 3.1 along c). The plasmon is given for light polarised along c, where the crystal conducts best. That polarisation's ε₁ first rises through zero at 3.54 eV, but with an ε₂ of 2.6 that is too damped to count as a plasmon. With such a loss a zero counts only if its width is under a fifth of its energy, and this one's width is more than that energy. The lowest zero that is sharp, or has little loss, is the plasmon at 5.39 eV. By axis, the lowest plasmons are: 5.37 eV (a zero at 3.61 eV is too damped) along a, 5.44 eV (a zero at 3.86 eV is too damped) along b and 5.39 eV (a zero at 3.54 eV is too damped) along c.", "Up to 8 eV, the mean ε₂ of the transitions between bands has local peaks of 3.6 at 4.2 eV and 1.8 at 5.9 eV. For light polarised along c, the ε₂ of the transitions between bands is already over 1 at 0.3 eV, the lowest energy that is looked at, so no onset is given. A clear window, in which it stays under 1 just above the plasmon, is looked for only where the plasmon lies under 5 eV.", "At 633 nm, depending on the polarisation, it reflects 68% along a, 73% along b and 70% along c, a contrast of 5 points.", "Between 0.5 and 5 eV, a small sphere of it in water absorbs with its most prominent peak at 2.61 eV, where its cross-section for each volume is 124 μm² per μm³ and ε is −3.1 + 1.9i for the polarisation that absorbs most. The sphere's plasmon needs ε₁ near −3.5 and a small ε₂.", "From 6.45 eV to 7.11 eV, ε₁ is negative for one polarisation and positive for another, and that is the widest of several such stretches. But to count as hyperbolic it has to be larger in size than ε₂ in both, and no such range is 0.05 eV wide. Within that stretch it comes nearest at 7.00 eV, where ε is 0.03 + 0.89i along a, −0.06 + 1.0i along b and 0.13 + 0.84i along c."]}, "run_times": {"this_property": ["r²SCAN single point with independent-particle optics (12 atoms, 100 k-points, 252 bands, k·p interpolation between the k-points): 4.5 min on 4 vCPUs (Intel Xeon)."]}}